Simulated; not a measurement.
{"formula": "CsMnO2", "space_group": "C2/c", "property": "Bader charges", "method": {"name": "r²SCAN+U (U = 1.7 eV on Mn), with Bader's analysis of the density", "program": "our DFT code", "known_error": "In our tests on over 100 crystals, our DFT code's and VASP's mean charges of an element differed by 0.01 e in the median, and by about 0.3 e at most, in perchlorates, where our DFT code's match a calculation with all the electrons."}, "notes": ["A Bader charge is not an oxidation state: in a salt it's usually smaller, and in an alloy it also counts how the atoms share the space.", "Our own script averages the atoms' charges, and gives any maximum of the density on a bond between two like atoms of a non-metal or metalloid to those atoms.", "The remaining notes are on the crystal's structure and ground state.", "In our tests on oxides, the gap in r²SCAN with a U missed measured ones by 0.5 eV on average, and was about as often too wide as too narrow.", "r²SCAN+U can choose the wrong magnetic order, or give one to a crystal that really has none."], "caution": "The crystal's structure or ground state is in some doubt; see the notes after the results.", "values": {"mean_charges_e": {"Cs": 0.85, "Mn": 1.66, "O": -1.26}, "mean_basin_volumes_Å3": {"Cs": 39.0, "Mn": 12.4, "O": 18.5}}, "structure": {"cell": {"a": 6.773, "b": 10.038, "c": 5.56, "beta": 93.77}, "sites": [["Cs", "4e", 0, 0.1499, 0.25], ["Mn", "4e", 0, 0.5017, 0.25], ["O", "8f", 0.185, 0.4786, 0.0155]], "relaxed_in": "r²SCAN+U (U = 1.7 eV on Mn)", "starting_structure": "a calculated one from the Open Quantum Materials Database"}, "ground_state": {"method": "r²SCAN+U", "program": "our DFT code", "energy_above_hull_meV_per_atom": 59, "magnetic_order": "antiferromagnetic"}, "notes_on_the_results": {"notes": ["The basins leave out 6% of the cell, where the density is under 0.001 electrons per bohr³.", "The remaining notes are on the crystal's structure and ground state.", "The crystal lies 59 meV per atom above another structure of this formula, one built by analogy with a form of RbMnO₂, in space group P-1."]}, "run_times": {"this_property": ["Our DFT code, r²SCAN+U single point with Bader charges (16 atoms, 108 k-points, spin-polarised): 52 s on 16 vCPUs (Intel Xeon)."]}}